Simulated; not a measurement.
{"formula": "NaNO2", "space_group": "Imm2", "property": "the elastic constants, and the bulk, shear and Young's moduli", "method": {"name": "small strains, starting from the crystal as relaxed in optB86b-vdW", "program": "VASP 6.6.1", "run_in": "optB86b-vdW", "as_run": ["VASP strained the relaxed crystal, in optB86b-vdW."], "by_quantity": ["bulk modulus: optB86b-vdW, Hill's mean"], "in_general": "The cell is strained slightly along each independent direction, its atoms are relaxed, and the elastic constants are read from the stresses, in the ground state's own method and magnetic order. The moduli are Hill's means for a dense polycrystal at 0 K. They say how a perfect crystal gives at first, and nothing of when it yields or breaks. Our DFT code, VASP or ABINIT gives the forces and stresses, and our own scripts fit the constants to them. Outside our DFT code they also relax the atoms, and they correct VASP's stress for its cutoff."}, "notes": ["VASP strained the relaxed crystal, in optB86b-vdW."], "caution": "Some of these results are doubtful; see the notes after them.", "values": {"bulk_modulus_in_GPa": 29, "shear_modulus_in_GPa": 12, "Young's_modulus_in_GPa": 31}, "structure": {"cell": {"a": 3.504, "b": 5.436, "c": 5.539}, "sites": [["Na", "2a", 0, 0, 0], ["N", "2a", 0, 0, 0.463], ["O", "4d", 0, 0.1959, 0.5874]], "relaxed_in": "optB86b-vdW", "starting_structure": "a measured one from the Crystallography Open Database"}, "notes_on_the_results": {"notes": ["Elastic constants in GPa (atoms relaxed under strains of about 1%, x along a and y in the plane of a and b): C₁₁ = 35.3, C₁₂ = 23.0, C₁₃ = 10.6, C₂₂ = 74.5, C₂₃ = 14.2, C₃₃ = 69.3, C₄₄ = 14.0, C₅₅ = 4.7, C₆₆ = 8.4.", "A polycrystal, by Hill's mean: bulk modulus 28.8 GPa, shear modulus 11.9 GPa, Young's modulus 31.5 GPa, Poisson's ratio 0.32. The crystal is so anisotropic that the mean is only a rough guide, since Reuss's and Voigt's bounds put the shear modulus between 9.7 and 14.2 GPa."]}, "run_times": {"this_calculation": ["The learned potential PET-OMat, finite-difference Hessian to precondition DFT's relaxation, 7 runs (4 atoms): 8 to 12 s each on 4 vCPUs (AMD EPYC), summing to 77 s.", "VASP, optB86b-vdW relaxation in a fixed cell for the elastic constants, 7 runs (4 atoms, 384 k-points): from 18 s (1 step) to 1.8 min (4 steps) on 16 vCPUs, summing to 7.7 min.", "Together these used 2.1 vCPU-hours."]}}